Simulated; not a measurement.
{"material": "amorphous Y₂O₃", "defect": "interstitial B", "method": "These results are calculated by density functional theory, in the hybrid HSE06 unless a key names another functional. The film is modelled by 6 periodic cells, with no surface, which were chosen from 12 for a low energy and a wide gap. First the learned potential PET-MAD-S 1.6 quenched them from the melt at about 600 K/ps, with springs to keep hot anions from pairing. r²SCAN then aged each by keeping whichever of over 100 local disturbances lowered it, and r²SCAN+rVV10 relaxed it to zero stress. Plain r²SCAN then relaxed its atoms once more. Each site is a random hollow of a cell. The film only relaxes about the defect, and isn't melted or annealed with it, so an impurity that was there during growth may be bonded otherwise. The search can move the defect by a bond or more, and to another place at each charge. Our plane-wave PAW DFT code relaxed each charge at fixed volume and spin, first in r²SCAN (500 eV) from distorted starts and from the neighbouring charges' structures, and then in HSE06 (450 eV) from the best of those, at the k-point (¼, ¼, ¼), with Γ too for the band edges. Spin–orbit coupling and zero-point motion are left out. Charged cells have Kumagai and Oba's correction, and vertical levels that of Gake et al., both in our own code, with the film's dielectric constants from perturbation theory in r²SCAN, at Γ in one to three of its cells.", "known_error": "In our tests, mostly on vacancies, H and main-group guests in oxides and nitrides, a site's thermodynamic level in HSE06 moved by 0.05 eV in VASP at the same structures (root mean square), by 0.2 in a cell four times as large, and by 0.2 with 60% more starts, which moved a mean of six sites by 0.1. Most hardly moved, and a few by 1 eV or more. Those starts moved HSE06's vertical levels by 0.4 eV, and formation energies in both HSE06 and r²SCAN by 0.2, apart from two sites in Si₃N₄. Where we compared them, HSE06's gaps of such cells lay from about 1.5 eV under measured ones (SiO₂ and AlN) to about 1 over (Nb₂O₅), so whether a level near an edge is in a real film's gap isn't settled.", "check_against_measurements": "In HSE06, eleven vertical levels in amorphous oxides were 0.9 eV from measured absorption, photoemission and detrapping energies (root mean square), which misses our bar of 0.6, though an absorption also has the attraction that these leave out. The error in a change was 1.2 eV, against 2.1 for predicting none. HSE06's thermodynamic levels in two silicate glasses failed against redox potentials in melts: under 80% of pairs were in order, and changes were worse than predicting none. A melt compensates each charge and these cells don't, and the errors follow the defect's charge, by about 1 eV for each unit.", "definitions": "A level is the Fermi level at which two relaxed charges are equal in energy, whatever barrier lies between them. A vertical level keeps the atoms of its first charge, and has no attraction between electron and hole. Each method's edges are its own highest filled and lowest empty levels of the same cell with nothing added. They can be tail states, and they and the film's own traps can lie on the miscoordinated atoms that a fast quench leaves. U is the level at which a charge gains an electron less that at which it loses one. It is given only at sites where every carrier is on or beside the defect, and the spin on the B changes in both steps with no bond between anions made or broken, so its mean needn't be the difference of the mean levels. A carrier counts as spread if under about half of it lies in a sphere of 15 atoms' volume. So small a cell can't hold a shallow, hydrogen-like state. A state with no unpaired electron is spin-restricted. Each method has its own state of each charge, which is the lowest that it found, except that one with a spread carrier has to be 0.7 eV lower to count, and one with a carrier trapped elsewhere 0.5 eV. Charges that weren't tried can be lower, as the film itself can trap further carriers. A bond is any contact within 0.45 Å of the covalent radii's sum that no third atom bridges at over 80°. Formation energies have the Fermi level at the method's own valence edge, and exchange atoms with α-rhombohedral B. They leave out what the glass itself gained, where undoing the defect shows a gain. If the B held all the change, its formal valence would be the charge. An atom's spin or share is that in its Voronoi cell.", "charges_tried": ["+3", "+2", "+1"], "site": "4 of 6", "place_angstrom": [9.27, 1.16, 7.09], "the_host_cells_atoms_by_number_of_bonds_in_r2scan": {"O": {"3": 7, "4": 48, "5": 8}, "Y": {"5": 6, "6": 29, "7": 7}}, "structure_before_relaxing_made_from_the_r2scan_host": {"lattice_angstrom": [[11.594, -0.158, -0.03], [-0.158, 11.712, -0.091], [-0.03, -0.091, 11.628]], "positions_angstrom": {"O1": [4.39, 6.68, 3.9], "O2": [10.88, 5.79, 2.07], "O3": [1.93, 5.05, 7.48], "O4": [9.68, 0.1, 11.37], "O5": [0.72, 8.98, 9.62], "O6": [5.37, 1.79, 9.56], "O7": [0.29, 10.9, 3.52], "O8": [0.18, 8.76, 1.19], "O9": [7.73, 2.77, 11.01], "O10": [10.01, 2.57, 5.03], "O11": [1.14, 5.57, 4.32], "O12": [6.66, 1.87, 1.87], "O13": [0.48, 2.6, 2.66], "O14": [7.68, 0.02, 6.76], "O15": [8.54, 6.79, 9.41], "O16": [3.58, 3.66, 2.06], "O17": [2.38, 5.71, 10.26], "O18": [1.54, 11.53, 9.18], "O19": [6.56, 8.72, 9.88], "O20": [8.72, 8.84, 0.97], "O21": [1.76, 1.7, 5.58], "O22": [1.97, 10.77, 6.44], "O23": [4.76, 10.24, 6.23], "O24": [10.82, 11.15, 5.95], "O25": [6.28, 10.77, 0.53], "O26": [9.21, 3.2, 2.23], "O27": [9.63, 9.56, 9.36], "O28": [0.84, 0.33, 0.73], "O29": [6.23, 0.5, 4.26], "O30": [7.48, 0.05, 9.66], "O31": [5.68, 4.64, 11.5], "O32": [7.42, 6.74, 3.65], "O33": [5.56, 7.8, 0.81], "O34": [5.82, 6.02, 9.13], "O35": [4.19, 10.88, 9.27], "O36": [10.77, 8.25, 3.87], "O37": [3.43, 8.11, 9.63], "O38": [5.31, 9.52, 3.33], "O39": [3.22, 0.29, 3.03], "O40": [2.27, 8.83, 3.68], "O41": [8.28, 9.53, 3.79], "O42": [7.39, 3.72, 4.83], "O43": [11.19, 6.35, 10.61], "O44": [7.76, 6.03, 6.47], "O45": [10.81, 8.04, 6.69], "O46": [4.17, 4.03, 8.59], "O47": [10.67, 3.0, 10.52], "O48": [2.32, 2.97, 11.19], "O49": [10.62, 0.36, 8.65], "O50": [9.75, 0.49, 2.88], "O51": [7.94, 8.93, 6.53], "O52": [10.19, 5.5, 5.2], "O53": [8.29, 3.45, 8.44], "O54": [8.42, 5.64, 0.22], "O55": [2.51, 6.45, 1.53], "O56": [10.79, 5.18, 8.13], "O57": [5.07, 7.06, 6.66], "O58": [4.27, 4.22, 5.29], "O59": [1.73, 2.42, 8.47], "O60": [4.15, 0.89, 0.37], "O61": [2.11, 7.94, 6.68], "O62": [3.02, 9.3, 0.65], "O63": [4.23, 1.31, 7.05], "Y64": [3.68, 6.21, 8.37], "Y65": [5.33, 0.02, 2.38], "Y66": [9.11, 1.6, 9.6], "Y67": [3.55, 0.23, 5.35], "Y68": [3.92, 8.02, 2.21], "Y69": [0.77, 7.26, 2.89], "Y70": [1.0, 4.16, 9.49], "Y71": [9.22, 10.59, 7.34], "Y72": [4.72, 9.48, 10.86], "Y73": [3.13, 3.23, 6.86], "Y74": [3.54, 4.79, 0.21], "Y75": [6.14, 3.82, 9.36], "Y76": [6.92, 7.51, 7.88], "Y77": [3.85, 8.34, 5.41], "Y78": [7.03, 8.42, 2.4], "Y79": [6.1, 5.54, 5.08], "Y80": [0.47, 6.19, 6.41], "Y81": [2.49, 9.68, 8.36], "Y82": [11.37, 10.82, 10.29], "Y83": [10.52, 1.73, 1.11], "Y84": [9.99, 10.01, 2.58], "Y85": [6.73, 6.69, 10.93], "Y86": [9.45, 4.77, 9.9], "Y87": [1.67, 7.62, 11.09], "Y88": [0.85, 0.73, 7.45], "Y89": [3.23, 1.34, 9.87], "Y90": [10.04, 7.06, 0.66], "Y91": [11.47, 1.03, 4.34], "Y92": [8.06, 10.09, 10.83], "Y93": [10.78, 4.19, 3.5], "Y94": [8.01, 1.88, 3.8], "Y95": [0.48, 9.55, 5.36], "Y96": [1.67, 10.49, 1.93], "Y97": [2.44, 1.93, 1.51], "Y98": [6.29, 1.05, 11.37], "Y99": [8.94, 4.13, 6.38], "Y100": [6.71, 10.37, 5.14], "Y101": [7.39, 3.91, 1.21], "Y102": [3.11, 4.91, 3.69], "Y103": [10.52, 7.62, 8.84], "Y104": [9.03, 7.47, 5.1], "Y105": [5.82, 0.15, 8.03], "B106": [9.27, 1.16, 7.09]}}, "gap_in_hse06_ev": 5.15, "gap_in_r2scan_ev": 4.18, "levels": [{"charges": "+3/+2", "above_valence_edge_in_hse06_ev": 4.47, "below_conduction_edge_in_hse06_ev": 0.68, "above_valence_edge_in_r2scan_ev": 3.61}, {"charges": "+2/+1", "above_valence_edge_in_hse06_ev": 3.43, "below_conduction_edge_in_hse06_ev": 1.72, "above_valence_edge_in_r2scan_ev": 2.65}, {"charges": "+3/+1", "above_valence_edge_in_hse06_ev": 3.95, "below_conduction_edge_in_hse06_ev": 1.2, "above_valence_edge_in_r2scan_ev": 3.13}], "vertical_levels": [{"from_charge": "+2", "to_charge": "+3", "above_valence_edge_in_hse06_ev": 3.01, "below_conduction_edge_in_hse06_ev": 2.14}, {"from_charge": "+1", "to_charge": "+2", "above_valence_edge_in_hse06_ev": 1.46, "below_conduction_edge_in_hse06_ev": 3.69}], "u_by_charge_in_hse06_ev": {"+2": -1.04}, "states_in_hse06": [{"charge": "+3", "unpaired_electrons": 0, "lowest_of_the_charges_tried_at_fermi_levels": "below 3.95 eV", "formation_energy_in_r2scan_ev": -7.43, "correction_included_in_hse06_ev": 0.94, "bonds_of_the_added_B": "O at 1.37, O at 1.39, O at 1.39 Å", "unpaired_electrons_tried_in_either_method": [0], "starts": {"HSE06": 1, "r²SCAN": 11}, "largest_force_ev_per_angstrom": 0.019, "relaxed_positions_of_atoms_that_moved_over_0.15_angstrom": {"O4": [9.55, 0.16, 11.31], "O6": [5.56, 1.65, 9.52], "O10": [9.9, 2.11, 5.34], "O14": [8.32, 0.37, 5.92], "O22": [1.82, 10.82, 6.45], "O24": [10.51, 11.66, 5.88], "O26": [9.12, 3.16, 2.38], "O28": [0.71, 0.29, 0.83], "O29": [5.92, 0.53, 4.33], "O30": [7.76, -0.2, 9.04], "O45": [10.46, 8.55, 6.76], "O46": [4.16, 3.89, 8.71], "O47": [10.7, 3.05, 10.34], "O51": [7.61, 9.17, 6.61], "O56": [10.77, 5.32, 8.05], "O61": [1.85, 7.98, 6.54], "O63": [4.15, 1.23, 7.17], "Y71": [9.17, 10.46, 7.52], "Y83": [10.36, 1.64, 1.2], "Y89": [3.31, 1.45, 9.74], "Y91": [11.76, 1.04, 4.16], "Y94": [7.77, 1.89, 3.9], "Y99": [8.88, 4.27, 6.47], "Y100": [6.65, 10.38, 4.99], "Y105": [5.73, -0.01, 8.05], "B106": [9.6, 0.82, 5.76]}}, {"charge": "+2", "unpaired_electrons": 1, "carriers": "on or beside the defect", "formation_energy_in_r2scan_ev": -3.82, "correction_included_in_hse06_ev": 0.4, "bonds_of_the_added_B": "O at 1.41, O at 1.43, O at 1.43 Å", "atoms_with_most_spin": [{"atom": "B106", "spin": 0.29}, {"atom": "Y66", "spin": 0.15, "from_the_added_atom_angstrom": 3.6, "bonds": "O at 2.20, O at 2.26, O at 2.35, O at 2.35, O at 2.39, O at 2.40 Å"}], "unpaired_electrons_tried_in_either_method": [1], "starts": {"HSE06": 1, "r²SCAN": 19}, "largest_force_ev_per_angstrom": 0.031, "relaxed_positions_of_atoms_that_moved_over_0.15_angstrom": {"O4": [9.55, 0.15, 11.29], "O6": [5.54, 1.66, 9.5], "O10": [9.85, 2.2, 5.16], "O14": [8.28, 0.43, 5.84], "O22": [1.8, 10.83, 6.45], "O24": [10.47, 11.78, 5.93], "O25": [6.24, 10.82, 0.39], "O28": [0.72, 0.29, 0.83], "O29": [5.89, 0.53, 4.29], "O30": [7.76, -0.18, 9.04], "O45": [10.47, 8.56, 6.75], "O47": [10.71, 3.06, 10.31], "O49": [10.7, 0.21, 8.72], "O51": [7.61, 9.2, 6.62], "O53": [8.22, 3.62, 8.51], "O56": [10.82, 5.35, 8.08], "O61": [1.88, 7.97, 6.53], "Y65": [5.19, 0.04, 2.32], "Y66": [9.19, 1.63, 9.45], "Y71": [9.17, 10.5, 7.5], "Y83": [10.35, 1.63, 1.16], "Y89": [3.31, 1.43, 9.76], "Y91": [11.68, 1.04, 4.17], "Y94": [7.78, 1.87, 3.88], "Y100": [6.67, 10.41, 4.98], "Y105": [5.74, 0.01, 8.02], "B106": [9.56, 1.01, 5.9]}}, {"charge": "+1", "unpaired_electrons": 0, "carriers": "on or beside the defect", "lowest_of_the_charges_tried_at_fermi_levels": "above 3.95 eV", "formation_energy_in_r2scan_ev": -1.17, "correction_included_in_hse06_ev": 0.12, "bonds_of_the_added_B": "O at 1.40, O at 1.42, Y at 3.01 Å", "other_minima": [{"uncorrected_energy_over_this_in_hse06_ev": 0.2, "unpaired_electrons": 0}], "unpaired_electrons_tried_in_either_method": [0, 2], "starts": {"HSE06": 2, "r²SCAN": 30}, "largest_force_ev_per_angstrom": 0.032, "relaxed_positions_of_atoms_that_moved_over_0.15_angstrom": {"O10": [9.69, 2.16, 5.4], "O13": [0.34, 2.55, 2.73], "O14": [8.17, 0.43, 5.92], "O25": [6.27, 10.83, 0.38], "O26": [9.13, 3.16, 2.37], "O29": [5.96, 0.52, 4.24], "O30": [7.7, -0.08, 9.16], "O47": [10.71, 3.08, 10.31], "O49": [10.77, 0.31, 8.8], "O51": [7.85, 9.16, 6.58], "O53": [8.18, 3.7, 8.56], "Y66": [9.19, 1.69, 9.4], "Y71": [9.2, 10.73, 7.48], "Y83": [10.36, 1.59, 1.22], "Y94": [7.77, 1.89, 3.88], "Y99": [8.87, 4.24, 6.52], "Y100": [6.73, 10.41, 4.97], "B106": [9.05, 1.4, 6.41]}}]}